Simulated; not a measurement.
{"formula": "Rb2BiMg3F12", "space_group": "R-3m", "property": "refractive index and optical absorption", "method": {"name": "r²SCAN by independent particles, moved to HSE06's gap, without excitons, local fields, phonons or spin–orbit coupling", "program": "dft", "known_error": "We have no test on magnets, and in our tests on 54 other crystals with direct gaps over 1.2 eV, it missed the refractive index measured below the gap by 3% on average."}, "notes": ["The onsets share the error of HSE06's gap. We have no test on such magnets, and in our tests on 44 magnetic insulators of 3d metals HSE06 missed the measured gap by 0.7 eV on average.", "The remaining notes are on the crystal's structure and ground state.", "r²SCAN can choose the wrong magnetic order, or give one to a crystal that really has none."], "caution": "Some of these results are doubtful; see the notes after them.", "structure": {"cell": {"a": 7.328, "c": 18.755}, "sites": [["Rb", "6c", 0, 0, 0.4063], ["Bi", "3a", 0, 0, 0], ["Mg", "9d", 0.5, 0, 0.5], ["F", "18h", 0.1288, 0.8712, 0.1749], ["F", "18h", 0.1463, 0.8537, 0.9429]], "relaxed_in": "r²SCAN", "starting_structure": "a calculated one from the Alexandria database"}, "values": {"refractive_index_at_long_wavelengths": 1.51, "electronic_permittivity": 2.28, "refractive_index_at_589_nm": 1.56, "refractive_index_at_589_nm_by_polarisation": {"across c": 1.57, "along c": 1.54}, "birefringence_at_long_wavelengths": 0.002, "birefringence_at_589_nm": 0.033, "abbe_number": null, "onset_of_direct_absorption_at_1_per_μm_eV": 1.59, "onset_above_band_gap_eV": 0.03, "onset_of_direct_absorption_at_10_per_μm_eV": 3.01, "direct_absorption_at_589_nm_per_μm": 0, "efficiency_of_an_ideal_solar_cell_0.5_μm_thick_by_direct_absorption_percent": 10.4}, "ground_state": {"method": "r²SCAN", "program": "dft", "energy_above_hull_meV_per_atom": 82, "magnetic_order": "antiferromagnetic", "kind_of_order_is_decided_in_this_method": false}, "notes_on_the_results": {"notes": ["Every transition is moved up by 0.91 eV, which makes the least direct gap 1.59 eV, as in HSE06. The band gap in HSE06 is 1.56 eV, and without phonons nothing is absorbed between the two.", "The transition across r²SCAN's least direct gap is weak: its Kane energy 2|p|²/m is 0.03 eV, as a mean over polarisations (0.00 across c and 0.08 along c). No transition at that point up to 3.0 eV higher has a mean Kane energy of 1 eV.", "Up to 9 eV, the mean ε₂, smoothed by 0.1 eV, has 7 peaks, of which the lowest in energy and the most prominent are 0.25 at 1.6 eV, 0.93 at 3.0 eV, 2.2 at 6.6 eV and 1.0 at 8.3 eV.", "The mean index rises by 0.1186 from 656 to 486 nm, for an Abbe number of 4.7, which doesn't count, since the crystal absorbs at or near those wavelengths.", "The mean indices, the absorption, its onsets and the efficiency are from n and k averaged over the three principal polarisations, whose permittivities are the eigenvalues of the complex tensor. The electronic permittivity is the mean of those eigenvalues in the static limit, and so needn't be the mean index squared.", "Sunlight (AM1.5G) offers 26.8 mA/cm² above the band gap of 1.56 eV, of which a film 500 nm thick on a mirror, with no reflection at its front, absorbs 9.1. With only the radiative loss of a perfect absorber with that gap, a film's efficiency would be 10.4%. That is as uncertain as the absorption near the edge.", "At photon energies where a polarisation has a negative ε₁ and an ε₂ under 0.05, it reflects light and hardly absorbs it, so its k counts as zero in the absorption, the onsets and the efficiency.", "The shift exceeds the gap that it corrects, so the strength of the absorption near the edge is uncertain. Where that absorption is strong, the index is uncertain too, even at long wavelengths. In a magnet one shift for all transitions is crude, and those within an ion's own shell, which colour many such crystals, are missing. If p, d or f levels of Bi form a band edge, spin–orbit coupling mixes them, which can brighten a weak or forbidden transition, though not one that parity forbids.", "The remaining notes are on the crystal's structure and ground state.", "The magnetic order is undecided, since the lowest states are too close to rank with confidence. Each spin is spread over several atoms or lies between them. The spin density's absolute value adds up to 1.12 μB per formula unit, and the moments within atomic spheres, without their signs, to 0.89. The state that counts as parallel spins has a net moment of 1.00 μB per formula unit.", "The ground state's band edges weren't searched for again with spin–orbit coupling, so its gap with that may be too wide.", "Where a spin is spread over several atoms, as here, the gap in r²SCAN was typically about half of HSE06's in our tests.", "By the formula's charges, its Bi has a partly filled s shell, so in the real crystal those ions may split into two valences, and have no moments. In our tests the lowest forms of BaBiO₃, SrBiO₃ and BiO₂ had two Bi sites and no moments."]}, "run_times": {"this_property": ["HSE06 single point with band energies (36 atoms, 16 k-points, bands at 3 k-points, spin-polarised): 64 s on 32 vCPUs (Intel Xeon).", "r²SCAN single point with independent-particle optics, 2 runs (36 atoms, 64 k-points, spin-polarised): 1.8 min (1 k-point for the optics, 48 empty bands) and 90 min (119 empty bands, k·p interpolation between the k-points) on 4 vCPUs (Intel Xeon).", "Together these used 6.7 vCPU-hours."]}}